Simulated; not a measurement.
{"formula": "BiMn2O5", "space_group": "Pbam", "property": "the electronic and static permittivities, Born charges and optical vibrations at Γ", "method": {"name": "the dielectric response, starting from the crystal as relaxed in r²SCAN", "program": "our DFT code", "run_in": "r²SCAN, with HSE06's ε∞", "by_quantity": ["birefringence: HSE06, on the structure from r²SCAN, of the electrons alone, at long wavelengths; in size", "electronic permittivity: HSE06, on the structure from r²SCAN", "refractive index: HSE06, on the structure from r²SCAN, of the electrons alone, at long wavelengths"], "in_general": "Perturbation theory gives the electronic permittivity and, except in most magnets, the Born charges. Where it can't take the ground state's functional, another stands in. Harmonic vibrations give the ions' part. Against measurements, r²SCAN's electronic permittivity was typically 5% off (HSE06's 2%), at worst 31% high or 66% low, and the top frequency 3%. Across 120 crystals, r²SCAN's static permittivity was typically 4% off below 20, and 21% above. Our DFT code gives the electrons' response and force constants. A repeat uses VASP. Our own scripts take slopes where runs give only forces or Berry phases, impose symmetry and sum rules, find the modes, and apply Gonze and Lee's formulas."}, "caution": "Some of these results are doubtful; see the notes after them.", "values": {"electronic_permittivity": "6.34 (in HSE06, on the structure from r²SCAN)", "static_permittivity": 26.1, "refractive_index": "2.517 (in HSE06, on the structure from r²SCAN)", "birefringence": "0.261 (in HSE06, on the structure from r²SCAN)", "lowest_optical_vibration_at_Γ_in_cm⁻¹": "70 (in r²SCAN)", "highest_vibration_at_Γ_without_the_longitudinal_shift_in_cm⁻¹": "677 (in r²SCAN)", "highest_vibration_at_Γ_with_the_longitudinal_shift_in_cm⁻¹": 713}, "structure": {"cell": {"a": 7.537, "b": 8.551, "c": 5.734}, "sites": [["Bi", "4g", 0.1572, 0.3335, 0], ["Mn", "4e", 0, 0, 0.2603], ["Mn", "4h", 0.0944, 0.6489, 0.5], ["O", "4f", 0, 0.5, 0.2853], ["O", "4g", 0.1541, 0.0546, 0], ["O", "4h", 0.1452, 0.0726, 0.5], ["O", "8i", 0.1112, 0.7999, 0.2543]], "relaxed_in": "r²SCAN", "starting_structure": "a measured one from the Crystallography Open Database"}, "notes_on_the_results": {"notes": ["Our DFT code calculated the vibrations at Γ and the Born charges in r²SCAN, from the forces and the Berry phases with atoms moved, for the relaxed crystal, in its magnetic order and averaged over that order's domains. Perturbation theory here doesn't take that functional with spin, so the electronic permittivity is HSE06's, on the same structure. The field's k-mesh was a little too coarse. So the response is corrected by half of the change that PBEsol+U shows from that mesh to a converged one, since HSE06's electronic permittivity changed by about that share in our tests. Uncorrected, its mean is 6.23. In our tests HSE06's electronic permittivity was 5% below the measured one in MnO, and 7 to 25% below PBEsol+U's in four oxides.", "Electronic permittivity ε∞, with the ions held: 5.51 along a, 6.70 along b and 6.80 along c, with a mean of 6.34. Well below the gap and above the vibrations, the mean gives a refractive index of 2.517, and the birefringence is 0.261.", "Born charges in e, as means over directions, with their range over an element's sites: Bi +5.08, Mn +3.48 to +4.36, O −2.77 to −2.24.", "Static permittivity, with the ions free and the cell held: 25.9 along a, 31.1 along b and 21.4 along c, with a mean of 26.1. Of the 19.8 that the ions add to the mean, 3.46 comes from the vibration at 99 cm⁻¹ (kinetic energy 49% Bi, 31% Mn and 21% O), 2.84 from that at 79 cm⁻¹ (75% Bi and 17% Mn) and 2.22 from that at 399 cm⁻¹ (72% O and 28% Mn). The lowest vibration that adds 0.1 or more is at 70 cm⁻¹ (66% Bi, 17% O and 16% Mn), and adds 1.41. The polar vibrations' mean frequency, weighted by what each adds and taken over inverse squares, is 121 cm⁻¹.", "Optical vibrations at Γ, without the longitudinal shift, run from 70 to 677 cm⁻¹, and number 93. The lowest one's kinetic energy is 66% Bi, 17% O and 16% Mn, and the highest one's 94% O. With the field that a long polar wave brings, the highest frequency in any direction is 713 cm⁻¹, and that vibration's kinetic energy is 75% O and 24% Mn.", "For comparison, the crystal was relaxed again and calculated wholly in PBEsol, with a U of 3.9 eV on Mn. Its volume there is 0.6% larger. That gives a mean electronic permittivity of 7.78 and a static one of 25.0, with the lowest vibration at 67 cm⁻¹."], "on_the_method": {"caveats": ["Our DFT code calculated the vibrations at Γ and the Born charges in r²SCAN, from the forces and the Berry phases with atoms moved, for the relaxed crystal, in its magnetic order and averaged over that order's domains. Perturbation theory here doesn't take that functional with spin, so the electronic permittivity is HSE06's, on the same structure. The field's k-mesh was a little too coarse. So the response is corrected by half of the change that PBEsol+U shows from that mesh to a converged one, since HSE06's electronic permittivity changed by about that share in our tests. Uncorrected, its mean is 6.23. In our tests HSE06's electronic permittivity was 5% below the measured one in MnO, and 7 to 25% below PBEsol+U's in four oxides."]}}, "run_times": {"this_calculation": ["Our DFT code, r²SCAN finite-difference Γ-point phonons with their ground state (64 atoms, 24 k-points, spin-polarised): 4.3 h on 16 vCPUs (Intel Xeon).", "Our DFT code, r²SCAN single point with Berry-phase polarisation, 57 runs (64 atoms, 36 k-points, spin-polarised): 7.8 to 39 min each on 16 vCPUs, summing to 14 h.", "Our DFT code, HSE06 single point (64 atoms, 8 k-points, spin-polarised): 2.4 min on 16 vCPUs (AMD EPYC).", "Our DFT code, HSE06 DFPT permittivity and Born charges with their ground state (64 atoms, 8 k-points, spin-polarised): 1.8 h on 32 vCPUs (AMD EPYC).", "Our DFT code, PBEsol+U single point, 4 runs (64 atoms, spin-polarised): from 17 s (16 k-points) to 2.1 min (75 k-points) on 16 vCPUs, summing to 3.6 min.", "Our DFT code, PBEsol+U search for the lowest filling of the orbitals (64 atoms, 4 k-points, spin-polarised, light settings): 46 s on 4 vCPUs (AMD EPYC).", "Our DFT code, PBEsol+U single point with band energies, 6 runs (64 atoms, 75 k-points, spin-polarised): from 1.7 min (bands at 26 k-points) to 5.3 min (bands at 60 k-points) on 16 vCPUs, summing to 20 min.", "Our DFT code, PBEsol+U DFPT permittivity and Born charges with their ground state (64 atoms, 8 k-points, spin-polarised): 18 min on 16 vCPUs (Intel Xeon).", "Our DFT code, PBEsol+U DFPT permittivity and Born charges with their ground state (64 atoms, 24 k-points, 192-point k-mesh for the field's response in a reduced basis, spin-polarised): 20 min on 32 vCPUs (AMD EPYC).", "Our DFT code, PBEsol+U relaxation (64 atoms, 16 k-points, spin-polarised, 6 steps): 35 s on 16 vCPUs (AMD EPYC).", "Our DFT code, PBEsol+U DFPT Γ-point phonons, permittivity and Born charges with their ground state (64 atoms, 24 k-points, 192-point k-mesh for the field's response in a reduced basis, spin-polarised): 3.9 h on 32 vCPUs (AMD EPYC).", "Together these used 499 vCPU-hours."]}}